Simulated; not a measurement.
{"formula": "La2CoPtO6", "space_group": "P2_1/c", "property": "band gap", "method": {"name": "HSE06, without phonons or spin–orbit coupling, but for the values that name the coupling", "program": "dft", "known_error": "In our tests on 44 magnetic insulators of 3d metals, HSE06 missed the measured gap, mostly an edge of absorption, by 0.7 eV on average, and was usually too wide."}, "notes": ["Whether the gap is direct is judged in the zone of the magnetic cell, which is twice as large as the crystal's primitive cell and folds its bands.", "Excitations within a partly filled d shell can absorb light far below this gap.", "That is with the moments along c, and is only an estimate, since a magnet's band edges may be other states in the two methods.", "The remaining notes are on the crystal's structure and ground state.", "r²SCAN+U can choose the wrong magnetic order, or give one to a crystal that really has none."], "values": {"band_gap_eV": 3.27, "gap_type": "indirect", "least_direct_gap_eV": 3.31, "band_gap_with_spin_orbit_eV": 3.24, "sizes_of_the_largest_moments_within_atomic_spheres_μB": {"Co": 2.58}}, "measured": ["Measured: ordered moment 2.8 μB (monoclinic double perovskite, for Co, 12 K, neutron powder diffraction)."], "structure": {"cell": {"a": 5.576, "b": 5.719, "c": 9.688, "beta": 125.13}, "sites": [["La", "4e", 0.2385, 0.0482, 0.7501], ["Co", "2a", 0, 0, 0], ["Pt", "2d", 0.5, 0, 0.5], ["O", "4e", 0.1611, 0.2022, 0.4543], ["O", "4e", 0.251, 0.7105, 0.4518], ["O", "4e", 0.3403, 0.024, 0.2521]], "relaxed_in": "r²SCAN+U (U = 2.3 eV on Co)", "starting_structure": "a calculated one from the Open Quantum Materials Database"}, "ground_state": {"method": "r²SCAN+U", "program": "dft", "energy_above_hull_meV_per_atom": 0, "band_gap_eV": 2.24, "band_gap_with_spin_orbit_eV": 2.21, "magnetic_order": "antiferromagnetic"}, "notes_on_the_results": {"notes": ["The gap with spin–orbit coupling is HSE06's, less the 0.03 eV that the coupling takes from the gap in r²SCAN+U on this structure."]}, "run_times": {"this_property": ["HSE06 single point with band energies (40 atoms, 18 k-points, bands at 2 k-points, spin-polarised): 2.7 min on 32 vCPUs (AMD EPYC)."]}}